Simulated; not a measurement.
{"formula": "YSc2Au6", "space_group": "C2/m", "property": "optical response and colour of a metal", "method": {"name": "r²SCAN", "program": "dft", "known_error": "In our tests on 21 metals, its reflectance near 633 nm missed the measured one by 4 percentage points in the median, but by 19 to 28 in copper, TiN and AuAl₂, and in an earlier test by 38 in VN."}, "notes": ["The spectrum is that of independent particles, without local fields or spin–orbit coupling. The free electrons' damping isn't calculated, but taken as 0.1 eV. The transitions between bands are smeared by 0.1 eV, and their lifetimes, which would smooth peaks and dips, are left out.", "A reflectance is a flat surface's at normal incidence, and the colour is that of its mirror reflection in daylight. They and ε are means over polarisations. The film is free-standing and has that mean ε, and the sunlight is AM1.5G. The sphere is far smaller than the wavelength, and a value for a range is a mean over photon energy.", "r²SCAN puts the filled d bands of Au too high, so any transitions from them begin too low, in a true metal by some tenths of an eV.", "The lowest plasmon is taken as the first energy at which ε₁ rises through zero with an ε₂ under 2, or under 5 if that zero is sharp. The strongest peak of energy loss can lie far higher. Over 8 eV ε₁ often grazes zero, so the plasmon can be many eV wide, and another zero could have counted. Its energy hasn't been tested against measurement."], "values": {"unscreened_plasma_energy_of_free_electrons_eV": 3.43, "least_unscreened_plasma_energy_over_polarisations_eV": 3.3, "polarisation_of_plasmon_and_onset": "none, as they are those of the mean ε", "lowest_plasmon_eV": 11.48, "interband_onset_eV": null, "reflectance_percent": {"450 nm": 47, "550 nm": 49, "633 nm": 50, "650 nm": 50}, "permittivity_at_633_nm": {"ε1": 1.8, "ε2": 17}, "interband_ε2": {"0.5 eV": 67, "0.75 eV": 40, "1 eV": 25, "1.25 eV": 22, "1.5 eV": 18, "2 eV": 17, "3 eV": 12, "5 eV": 11}, "colour_CIELAB": {"L*": 76, "a*": 0, "b*": 2, "C*": 2}, "sunlight_absorbed_by_an_opaque_piece_percent": 46, "daylight_through_a_10_nm_film_percent": 28, "width_of_hyperbolic_range_eV": 0.0, "absorption_of_a_small_sphere_in_water_um2_per_um3": {"400 to 700 nm": 16, "700 to 1350 nm": 6.7}, "mean_interband_ε2_from_800_to_2500_nm": 32}, "structure": {"cell": {"a": 5.075, "b": 15.436, "c": 5.102, "beta": 119.42}, "sites": [["Y", "2a", 0, 0, 0], ["Sc", "4h", 0, 0.334, 0.5], ["Au", "4i", 0.3436, 0, 0.6699], ["Au", "8j", 0.1656, 0.1693, 0.8284]], "relaxed_in": "r²SCAN", "starting_structure": "a calculated one from the Alexandria database"}, "ground_state": {"method": "r²SCAN", "program": "dft", "energy_above_hull_meV_per_atom": 96, "magnetic_order": "none"}, "notes_on_the_results": {"notes": ["The free electrons' plasma energy is 3.43 eV (3.6 at 24° from a, 3.3 at 53° from c and 3.3 along b). The mean ε₁ first rises through zero at 1.50 eV, but with an ε₂ of 18 that is too damped to count as a plasmon. The lowest zero that is sharp, or has little loss, is the plasmon at 11.48 eV.", "Up to 8 eV, the mean ε₂ of the transitions between bands has a local peak of 11 at 5.3 eV. It is already over 1 at 0.3 eV, the lowest energy that is looked at, so no onset is given. A clear window, in which it stays under 1 just above the plasmon, is looked for only where the plasmon lies under 5 eV.", "At 633 nm, by axis, ε is −4.1 + 22i along b, 0.76 + 14i at 3° from c and 8.8 + 15i nearly perpendicular to the bc plane. Depending on the polarisation, the reflectance runs from 44 to 59%, a contrast of 15 points.", "The absorption of a small sphere of it in water has no strong, clear peak between 0.5 and 5 eV, but rises to 41 μm² per μm³ by 5 eV. The sphere's plasmon needs ε₁ near −3.5 and a small ε₂.", "From 1.06 eV to 4.15 eV, ε₁ is negative for one polarisation and positive for another, and that is the widest of several such stretches. But to count as hyperbolic it has to be larger in size than ε₂ in both, and no such range is 0.05 eV wide. Within that stretch it comes nearest at 2.82 eV, where ε is −3.6 + 12i along b and 4.8 + 16i nearly perpendicular to the bc plane."]}, "run_times": {"this_property": ["r²SCAN single point with independent-particle optics (9 atoms, 375 k-points, 141 bands, k·p interpolation between the k-points): 3.8 min on 4 vCPUs (Intel Xeon)."]}}